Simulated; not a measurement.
{"formula": "LiPbAuS2", "space_group": "P2/c", "property": "spin–orbit splittings at the band edges", "method": {"name": "r²SCAN with spin–orbit coupling", "program": "dft", "known_error": "In our tests on 11 semiconductors with no atom heavier than tellurium, r²SCAN's split-off energies were typically 5% under the measured ones (in Carrier and Wei, arXiv:cond-mat/0403409), while its gaps are usually too narrow, and its spin splittings have had only one test against measurement (Sakano et al., arXiv:1205.3005)."}, "notes": ["The bands, and so the gap, were made self-consistent with spin–orbit coupling, with no atom moved.", "The crystal has an inversion, which with time reversal keeps every level twofold, so no band's spins are split.", "Coordinates of k are in the reciprocal axes of the conventional cell.", "The remaining notes are on the crystal's structure and ground state.", "Without spin–orbit coupling, the gap in r²SCAN of a compound of Pb, Bi or Po can be far wider than the real one, as it is in PbTe and Bi₂Te₃.", "With spin–orbit coupling a gap in r²SCAN is usually too narrow, so it needn't be nearer the real one than the gap without."], "values": {"r²SCAN_gap_without_the_coupling_eV": 0.82, "r²SCAN_gap_with_the_coupling_eV": 0.61, "valence_top_at": "zone-boundary point k = (0, 0.5, 0)", "conduction_bottom_at": "Γ", "valence_spin_splitting_meV": 0, "valence_spin_splitting_coefficient_α_eV_Å": 0, "conduction_spin_splitting_meV": 0, "conduction_spin_splitting_coefficient_α_eV_Å": 0}, "structure": {"cell": {"a": 6.847, "b": 4.673, "c": 7.2, "beta": 102.38}, "sites": [["Li", "2e", 0, 0.4885, 0.25], ["Pb", "2f", 0.5, 0.85, 0.25], ["Au", "2a", 0, 0, 0], ["S", "4g", 0.2657, 0.3115, 0.0398]], "relaxed_in": "r²SCAN", "starting_structure": "a calculated one from the Alexandria database"}, "ground_state": {"method": "r²SCAN", "program": "dft", "energy_above_hull_meV_per_atom": 54, "magnetic_order": "none"}, "notes_on_the_results": {"notes": ["Without the coupling, neither edge is a threefold level that lies clear of the other bands, so no split-off energy is given."]}, "run_times": {"this_property": ["r²SCAN+SOC single point with band energies (10 atoms, 72 k-points, with a search for the band edges over many further k-points): 15 s on 16 vCPUs (Intel Xeon)."]}}